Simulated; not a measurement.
{"material": "Tl on GaSb(110)", "family": "semiconductors under one contact", "design": {"semiconductor": "GaSb", "face": "(110)", "contact": "Tl"}, "name": "Tl on GaSb(110)", "semiconductor": "GaSb", "semiconductor_face": "(110)", "contact": "Tl", "contact_structure": "hcp", "contact_space_group": "P6_3/mmc", "spin": "none, so any magnetic order is left out", "terminating_element": null, "segregated_element": null, "method": "Periodic cells of alternating semiconductor and contact, each with two interfaces and its own orientation of the contact, which takes the strain. The learned potential PET-MAD chose each cell's endings and arrangement. Our DFT code then relaxed all but the semiconductor's middle in r²SCAN (PAW, 480 eV). A barrier joins r²SCAN's Fermi level to the bulk's HSE06 band edges through the electrostatic potential in that middle, with spin–orbit coupling in the valence edge. It and the interface energy are means of the cell's two interfaces. The interface energy is against the bulk semiconductor and the strained contact, whose strain energy is the learned potential's, at the chemical potentials given, which are in the middle of any range that is left free, and against the pure element for any added atoms. That with no reservoir has each cell at the potentials that favour it least, of those that the two crystals allow. A relaxation has settled once its forces are under 0.12 eV/Å and the next step promises under 0.03 eV, or once they are under 0.35 eV/Å and two steps have gained under 0.03 eV.", "check_against_measurements": {"summary": "The calculated electron barriers were compared with 84 published values, for cleanly laid metals and a few silicides on 16 semiconductors, and their difference between two semiconductors under one contact was 0.42 eV off (root mean square), or 0.38 eV without two partly finished cases. Diamond, SiC, GaN and ZnO were then set aside, as their barriers had been 0.6 to 1.2 eV off in separate checks of changing the contact, and on the other eleven it was 0.30 eV off, against 0.58 eV for predicting none, with barriers that were 0.16 eV too low on average, and nearly 0.4 eV on ZnS, ZnTe and CdTe. The difference between two contacts on one III–V crystal was worse than predicting none, and so was that between two nitrides or other such compounds on Si or Ge. On Ge, counting a later comparison, six of the seven contacts that were calculated under 0.35 eV measure 0.49 to 0.60. The ordered alloys, InAs, GaSb, AlSb, AlP, BP, BAs, BeTe, CdSe, the polar faces of CdS, compound contacts on any of these but Si and Ge, hole barriers, interface energies and the effect of changing the face are unchecked.", "properties": {"electron barrier": {"bar": "missed, with an error in a change of 0.42 eV, against a bar of 0.40 and 1.50 for predicting no change, once two partly finished cases are counted", "least_change_taken_as_resolved": "0.45 eV"}}, "failed": {"a barrier's change between two contacts on one III–V crystal": "an error in a change of 0.22 eV, against a bar of 0.40 and 0.17 for predicting no change", "a barrier's change between two nitrides or other such compounds on Si or Ge": "an error in a change of 0.36 eV, against a bar of 0.40 and 0.26 for predicting no change"}}, "notes": ["every interface is clean and at 0 K; the search lets the outer 3 to 4 Å of each crystal mix, which for a reactive metal can take up most or all of the contact, as that may be only 11 Å thick", "the search is short and can miss the lowest arrangement, and the barriers have no image lowering or band bending", "the k-mesh is shifted to leave out the zone's centre, so states at a band's very edge aren't sampled; a negative barrier means that the Fermi level lies in the band, and its size is rough", "VASP supplied the band edges' small steps from the k-mesh to the true extrema, and the spin–orbit shift"], "electron_barrier_eV": 0.48, "hole_barrier_eV": 0.06, "hse06_band_gap_eV": 0.54, "interface_energy_J_per_m2": 0.5, "interface_energy_with_no_reservoir_J_per_m2": 0.52, "values_are": "means over the cells", "cells_without_a_result": 0, "barrier_standard_error_eV": 0.08, "barrier_standard_error_is": "from the 0.14 eV by which such a contact's cells usually scatter", "chemical_potentials_against_the_elements_eV": {"Ga": -0.23, "Sb": -0.23, "Tl": 0.0}, "cells": [{"contact_face": "(10-11)", "contact_strains_percent": [-1.8, -3.5], "area_angstrom2": 106.4, "formula": "Ga56Sb56Tl50", "electron_barrier_eV": 0.46, "hole_barrier_eV": 0.08, "interface_energy_J_per_m2": 0.45, "k_mesh": [4, 4, 1], "largest_force_eV_per_angstrom": 0.043, "relaxation_settled": true, "thickest_mixed_layer_angstrom": 0.0, "contact_atoms": 50, "contact_atoms_over_3.6_angstrom_from_the_semiconductors": 30, "structure_from_the_learned_potential": {"lattice_angstrom": [[8.672, 6.132, 0.0], [-8.672, 6.132, 0.0], [-6.805, -2.498, 44.814]], "species": ["Tl", "Tl", "Tl", "Tl", "Tl", "Tl", "Tl", "Tl", "Tl", "Tl", "Tl", "Tl", "Tl", "Tl", "Tl", "Sb", "Sb", "Sb", "Sb", "Ga", "Ga", "Ga", "Ga", "Ga", "Ga", "Ga", "Ga", "Sb", "Sb", "Sb", "Sb", "Sb", "Sb", "Sb", "Sb", "Ga", "Ga", "Ga", "Ga", "Ga", "Ga", "Ga", "Ga", "Sb", "Sb", "Sb", "Sb", "Sb", "Sb", "Sb", "Sb", "Ga", "Ga", "Ga", "Ga", "Sb", "Sb", "Sb", "Sb", "Ga", "Ga", "Ga", "Ga", "Sb", "Sb", "Sb", "Sb", "Ga", "Ga", "Ga", "Ga", "Sb", "Sb", "Sb", "Sb", "Ga", "Ga", "Ga", "Ga", "Sb", "Sb", "Sb", "Sb", "Ga", "Ga", "Ga", "Ga", "Sb", "Sb", "Sb", "Sb", "Ga", "Ga", "Ga", "Ga", "Sb", "Sb", "Sb", "Sb", "Ga", "Ga", "Ga", "Ga", "Ga", "Ga", "Ga", "Ga", "Sb", "Sb", "Sb", "Sb", "Sb", "Sb", "Sb", "Sb", "Ga", "Ga", "Ga", "Ga", "Ga", "Ga", "Ga", "Ga", "Sb", "Sb", "Sb", "Sb", "Tl", "Tl", "Tl", "Tl", "Tl", "Tl", "Tl", "Tl", "Tl", "Tl", "Tl", "Tl", "Tl", "Tl", "Tl", "Tl", "Tl", "Tl", "Tl", "Tl", "Tl", "Tl", "Tl", "Tl", "Tl", "Tl", "Tl", "Tl", "Tl", "Tl", "Tl", "Tl", "Tl", "Tl", "Tl"], "cartesian_positions_angstrom": [[4.98, 6.825, -18.934], [-5.42, 6.818, -18.866], [-0.256, 0.716, -18.917], [1.486, 6.797, -18.828], [-1.951, 6.792, -18.755], [1.564, 10.388, -17.309], [3.171, 4.165, -17.43], [-2.004, 10.404, -17.213], [-3.648, 4.084, -17.487], [-0.254, 4.082, -17.478], [1.432, 1.291, -16.084], [3.359, 7.394, -16.048], [6.734, 7.367, -16.038], [-3.84, 7.435, -15.926], [-0.149, 7.505, -15.853], [0.007, 10.926, -14.273], [4.349, 4.733, -14.277], [-4.34, 4.68, -14.246], [0.023, 4.698, -14.212], [-2.136, 9.228, -14.186], [2.126, 9.238, -14.128], [2.196, 3.139, -14.04], [-2.152, 3.171, -13.988], [-4.307, 6.12, -11.973], [4.324, 6.127, -11.975], [0.002, 6.134, -11.947], [0.018, 12.269, -11.95], [-2.155, 7.697, -11.963], [2.162, 7.688, -11.942], [-6.476, 7.67, -11.916], [6.505, 7.663, -11.901], [4.338, 4.606, -9.782], [-4.326, 4.604, -9.776], [0.005, 4.602, -9.767], [0.006, 10.728, -9.776], [-2.167, 9.197, -9.768], [2.178, 9.199, -9.757], [2.175, 3.068, -9.744], [-2.163, 3.069, -9.734], [4.337, 6.129, -7.598], [0.002, 6.132, -7.594], [-4.33, 6.13, -7.597], [0.004, 12.26, -7.598], [-2.165, 7.668, -7.592], [2.171, 7.665, -7.588], [-6.5, 7.661, -7.582], [6.506, 7.658, -7.578], [-4.336, 4.599, -5.42], [0.0, 10.731, -5.42], [0.0, 4.599, -5.42], [4.336, 4.599, -5.42], [-2.168, 9.198, -5.42], [2.168, 3.066, -5.42], [2.168, 9.198, -5.42], [-2.168, 3.066, -5.42], [-2.168, 7.665, -3.252], [2.168, 1.533, -3.252], [2.168, 7.665, -3.252], [-2.168, 1.533, -3.252], [0.0, 0.0, -3.252], [4.336, 6.132, -3.252], [-4.336, 6.132, -3.252], [0.0, 6.132, -3.252], [0.0, 10.731, -1.084], [4.336, 4.599, -1.084], [-4.336, 4.599, -1.084], [0.0, 4.599, -1.084], [2.168, 3.066, -1.084], [-2.168, 3.066, -1.084], [-2.168, 9.198, -1.084], [2.168, 9.198, -1.084], [2.168, 1.533, 1.084], [-2.168, 1.533, 1.084], [-2.168, 7.665, 1.084], [2.168, 7.665, 1.084], [4.336, 6.132, 1.084], [0.0, 6.132, 1.084], [-8.672, 6.132, 1.084], [-4.336, 6.132, 1.084], [4.336, 4.599, 3.252], [0.0, 4.599, 3.252], [0.0, 10.731, 3.252], [-4.336, 4.599, 3.252], [-2.168, 3.066, 3.252], [2.168, 9.198, 3.252], [2.168, 3.066, 3.252], [-2.168, 9.198, 3.252], [-2.168, 1.533, 5.42], [2.168, 7.665, 5.42], [2.168, 1.533, 5.42], [-2.168, 7.665, 5.42], [0.0, 6.132, 5.42], [-4.336, 6.132, 5.42], [4.336, 6.132, 5.42], [0.0, 0.0, 5.42], [-0.004, 10.726, 7.584], [4.332, 4.594, 7.584], [-4.339, 4.593, 7.584], [-0.003, 4.593, 7.583], [-2.172, 9.192, 7.599], [2.165, 3.059, 7.601], [2.165, 9.192, 7.601], [-2.172, 3.059, 7.6], [8.666, 6.129, 9.747], [4.331, 6.13, 9.746], [-4.345, 6.128, 9.748], [-0.004, 6.13, 9.745], [-2.175, 7.661, 9.778], [2.164, 7.664, 9.782], [2.162, 1.532, 9.782], [6.499, 7.665, 9.781], [-0.009, 10.728, 11.921], [4.325, 4.6, 11.92], [-4.345, 4.606, 11.926], [-0.008, 4.61, 11.922], [-2.18, 9.185, 11.966], [2.164, 9.184, 11.978], [2.154, 3.054, 11.974], [-2.175, 3.061, 11.969], [-0.016, 0.073, 14.034], [4.326, 6.196, 14.046], [-4.339, 6.187, 14.067], [-0.014, 6.172, 14.08], [-2.184, 7.788, 14.259], [2.172, 7.774, 14.266], [2.147, 1.631, 14.254], [-2.176, 1.64, 14.247], [-1.889, 4.574, 15.907], [1.655, 4.53, 15.948], [-0.096, 10.508, 16.141], [5.068, 4.408, 16.11], [-5.29, 4.412, 16.101], [-5.255, 7.924, 17.397], [5.059, 7.914, 17.371], [-1.829, 8.029, 17.489], [1.602, 8.007, 17.486], [-0.094, 1.746, 17.199], [6.845, 5.349, 18.86], [-7.027, 5.351, 18.876], [-0.119, 5.219, 18.856], [3.346, 5.304, 18.881], [-3.554, 5.292, 18.914], [3.342, 8.843, 20.375], [-0.102, 8.876, 20.445], [-1.84, 2.589, 20.19], [1.646, 2.613, 20.202], [-3.551, 8.859, 20.385], [-5.348, 6.163, 21.731], [-0.086, 0.023, 21.756], [-1.858, 6.128, 21.652], [1.644, 6.12, 21.625], [5.151, 6.135, 21.691], [-3.533, 3.465, 23.11], [1.651, 9.669, 23.234], [-0.102, 3.433, 23.003], [3.324, 3.465, 23.125], [-1.843, 9.644, 23.23], [-3.6, 6.922, 24.51], [1.615, 0.859, 24.702], [-0.096, 6.928, 24.39], [3.384, 6.915, 24.442], [-1.797, 0.821, 24.615]]}, "structure_relaxed_in_r2scan": {"lattice_angstrom": [[8.672, 6.132, 0.0], [-8.672, 6.132, 0.0], [-6.781, -2.164, 44.636]], "species": ["Tl", "Tl", "Tl", "Tl", "Tl", "Tl", "Tl", "Tl", "Tl", "Tl", "Tl", "Tl", "Tl", "Tl", "Tl", "Sb", "Sb", "Sb", "Sb", "Ga", "Ga", "Ga", "Ga", "Ga", "Ga", "Ga", "Ga", "Sb", "Sb", "Sb", "Sb", "Sb", "Sb", "Sb", "Sb", "Ga", "Ga", "Ga", "Ga", "Ga", "Ga", "Ga", "Ga", "Sb", "Sb", "Sb", "Sb", "Sb", "Sb", "Sb", "Sb", "Ga", "Ga", "Ga", "Ga", "Sb", "Sb", "Sb", "Sb", "Ga", "Ga", "Ga", "Ga", "Sb", "Sb", "Sb", "Sb", "Ga", "Ga", "Ga", "Ga", "Sb", "Sb", "Sb", "Sb", "Ga", "Ga", "Ga", "Ga", "Sb", "Sb", "Sb", "Sb", "Ga", "Ga", "Ga", "Ga", "Sb", "Sb", "Sb", "Sb", "Ga", "Ga", "Ga", "Ga", "Sb", "Sb", "Sb", "Sb", "Ga", "Ga", "Ga", "Ga", "Ga", "Ga", "Ga", "Ga", "Sb", "Sb", "Sb", "Sb", "Sb", "Sb", "Sb", "Sb", "Ga", "Ga", "Ga", "Ga", "Ga", "Ga", "Ga", "Ga", "Sb", "Sb", "Sb", "Sb", "Tl", "Tl", "Tl", "Tl", "Tl", "Tl", "Tl", "Tl", "Tl", "Tl", "Tl", "Tl", "Tl", "Tl", "Tl", "Tl", "Tl", "Tl", "Tl", "Tl", "Tl", "Tl", "Tl", "Tl", "Tl", "Tl", "Tl", "Tl", "Tl", "Tl", "Tl", "Tl", "Tl", "Tl", "Tl"], "cartesian_positions_angstrom": [[4.973, 6.812, -18.865], [-5.456, 6.832, -18.782], [-0.289, 0.685, -18.855], [1.493, 6.826, -18.752], [-1.96, 6.857, -18.73], [1.538, 10.303, -17.4], [3.162, 4.154, -17.47], [-2.013, 10.296, -17.281], [-3.663, 4.191, -17.476], [-0.246, 4.187, -17.441], [1.359, 1.261, -16.079], [3.424, 7.437, -16.033], [6.739, 7.39, -16.077], [-3.916, 7.474, -15.846], [-0.118, 7.515, -15.79], [0.017, 10.958, -14.287], [4.345, 4.773, -14.279], [-4.353, 4.679, -14.231], [0.021, 4.671, -14.201], [-2.135, 9.27, -14.168], [2.106, 9.237, -14.117], [2.226, 3.131, -14.052], [-2.173, 3.169, -13.958], [-4.315, 6.116, -11.958], [4.322, 6.119, -11.954], [-0.0, 6.128, -11.944], [0.018, 12.261, -11.942], [-2.159, 7.693, -11.965], [2.163, 7.681, -11.931], [-6.481, 7.665, -11.914], [6.504, 7.645, -11.888], [4.337, 4.602, -9.771], [-4.328, 4.606, -9.767], [0.001, 4.602, -9.764], [0.006, 10.729, -9.772], [-2.167, 9.199, -9.769], [2.177, 9.203, -9.753], [2.171, 3.072, -9.746], [-2.166, 3.071, -9.734], [4.337, 6.13, -7.593], [0.002, 6.134, -7.591], [-4.332, 6.134, -7.591], [0.003, 12.26, -7.594], [-2.166, 7.669, -7.593], [2.172, 7.665, -7.587], [-6.503, 7.662, -7.584], [6.507, 7.658, -7.579], [-4.336, 4.599, -5.42], [0.0, 10.731, -5.42], [0.0, 4.599, -5.42], [4.336, 4.599, -5.42], [-2.168, 9.198, -5.42], [2.168, 3.066, -5.42], [2.168, 9.198, -5.42], [-2.168, 3.066, -5.42], [-2.168, 7.665, -3.252], [2.168, 1.533, -3.252], [2.168, 7.665, -3.252], [-2.168, 1.533, -3.252], [0.0, 0.0, -3.252], [4.336, 6.132, -3.252], [-4.336, 6.132, -3.252], [0.0, 6.132, -3.252], [0.0, 10.731, -1.084], [4.336, 4.599, -1.084], [-4.336, 4.599, -1.084], [0.0, 4.599, -1.084], [2.168, 3.066, -1.084], [-2.168, 3.066, -1.084], [-2.168, 9.198, -1.084], [2.168, 9.198, -1.084], [2.168, 1.533, 1.084], [-2.168, 1.533, 1.084], [-2.168, 7.665, 1.084], [2.168, 7.665, 1.084], [4.336, 6.132, 1.084], [0.0, 6.132, 1.084], [-8.672, 6.132, 1.084], [-4.336, 6.132, 1.084], [4.336, 4.599, 3.252], [0.0, 4.599, 3.252], [0.0, 10.731, 3.252], [-4.336, 4.599, 3.252], [-2.168, 3.066, 3.252], [2.168, 9.198, 3.252], [2.168, 3.066, 3.252], [-2.168, 9.198, 3.252], [-2.168, 1.533, 5.42], [2.168, 7.665, 5.42], [2.168, 1.533, 5.42], [-2.168, 7.665, 5.42], [0.0, 6.132, 5.42], [-4.336, 6.132, 5.42], [4.336, 6.132, 5.42], [0.0, 0.0, 5.42], [-0.004, 10.731, 7.591], [4.331, 4.598, 7.587], [-4.339, 4.597, 7.585], [-0.004, 4.596, 7.581], [-2.172, 9.196, 7.601], [2.164, 3.063, 7.599], [2.165, 9.195, 7.601], [-2.172, 3.062, 7.599], [8.666, 6.132, 9.761], [4.329, 6.132, 9.754], [-4.345, 6.134, 9.748], [-0.006, 6.132, 9.743], [-2.174, 7.666, 9.782], [2.16, 7.668, 9.783], [2.162, 1.536, 9.78], [6.496, 7.666, 9.781], [-0.01, 10.751, 11.952], [4.333, 4.616, 11.938], [-4.356, 4.616, 11.927], [-0.008, 4.597, 11.906], [-2.173, 9.2, 11.965], [2.152, 9.195, 11.971], [2.17, 3.06, 11.969], [-2.19, 3.067, 11.963], [-0.019, 0.072, 14.117], [4.307, 6.172, 14.118], [-4.329, 6.168, 14.106], [-0.017, 6.168, 14.062], [-2.176, 7.792, 14.272], [2.153, 7.788, 14.274], [2.159, 1.647, 14.265], [-2.19, 1.657, 14.258], [-1.911, 4.497, 15.828], [1.728, 4.475, 15.86], [-0.093, 10.347, 16.097], [5.135, 4.31, 16.096], [-5.37, 4.342, 16.057], [-5.281, 7.906, 17.46], [5.089, 7.865, 17.435], [-1.863, 7.901, 17.531], [1.64, 7.901, 17.542], [-0.087, 1.63, 17.22], [6.867, 5.191, 18.85], [-7.016, 5.178, 18.887], [-0.105, 5.02, 18.788], [3.358, 5.121, 18.86], [-3.567, 5.108, 18.842], [3.33, 8.752, 20.458], [-0.105, 8.784, 20.455], [-1.85, 2.5, 20.215], [1.653, 2.522, 20.233], [-3.526, 8.787, 20.494], [-5.301, 6.12, 21.63], [-0.1, -0.012, 21.78], [-1.823, 6.104, 21.529], [1.608, 6.111, 21.534], [5.104, 6.09, 21.589], [-3.53, 3.625, 23.113], [1.657, 9.766, 23.242], [-0.111, 3.586, 22.918], [3.308, 3.621, 23.121], [-1.833, 9.742, 23.263], [-3.608, 7.151, 24.336], [1.616, 1.1, 24.504], [-0.081, 7.132, 24.272], [3.415, 7.143, 24.291], [-1.797, 1.085, 24.445]]}}, {"contact_face": "(0001)", "contact_strains_percent": [0.2, -1.8], "area_angstrom2": 106.4, "formula": "Ga48Sb50Tl59", "electron_barrier_eV": 0.49, "hole_barrier_eV": 0.05, "interface_energy_J_per_m2": 0.55, "k_mesh": [4, 2, 1], "largest_force_eV_per_angstrom": 0.052, "relaxation_settled": true, "thickest_mixed_layer_angstrom": 0.7, "contact_atoms": 59, "contact_atoms_over_3.6_angstrom_from_the_semiconductors": 38, "structure_from_the_learned_potential": {"lattice_angstrom": [[0.0, 6.132, 0.0], [-17.344, 0.0, 0.0], [-5.665, -0.184, 43.92]], "species": ["Tl", "Tl", "Tl", "Tl", "Tl", "Tl", "Tl", "Tl", "Tl", "Tl", "Tl", "Tl", "Tl", "Tl", "Tl", "Sb", "Tl", "Tl", "Tl", "Tl", "Ga", "Sb", "Sb", "Sb", "Ga", "Ga", "Sb", "Ga", "Sb", "Sb", "Sb", "Ga", "Sb", "Ga", "Ga", "Ga", "Ga", "Ga", "Ga", "Ga", "Sb", "Sb", "Sb", "Sb", "Sb", "Sb", "Sb", "Sb", "Ga", "Ga", "Ga", "Ga", "Sb", "Sb", "Sb", "Sb", "Ga", "Ga", "Ga", "Ga", "Sb", "Sb", "Sb", "Sb", "Ga", "Ga", "Ga", "Ga", "Sb", "Sb", "Sb", "Sb", "Ga", "Ga", "Ga", "Ga", "Sb", "Sb", "Sb", "Sb", "Ga", "Ga", "Ga", "Ga", "Sb", "Sb", "Sb", "Sb", "Ga", "Ga", "Ga", "Ga", "Ga", "Sb", "Sb", "Ga", "Sb", "Sb", "Ga", "Ga", "Sb", "Ga", "Ga", "Sb", "Ga", "Ga", "Sb", "Sb", "Ga", "Ga", "Ga", "Sb", "Sb", "Sb", "Sb", "Ga", "Tl", "Tl", "Tl", "Sb", "Tl", "Tl", "Tl", "Tl", "Tl", "Tl", "Tl", "Tl", "Tl", "Tl", "Tl", "Tl", "Tl", "Tl", "Tl", "Tl", "Tl", "Tl", "Tl", "Tl", "Tl", "Tl", "Tl", "Tl", "Tl", "Tl", "Tl", "Tl", "Tl", "Tl", "Tl", "Tl", "Tl", "Tl", "Tl", "Tl", "Tl"], "cartesian_positions_angstrom": [[-17.112, 2.522, -18.099], [-13.694, 2.365, -17.848], [-3.245, 2.458, -17.939], [-10.184, 2.192, -17.542], [-6.645, 2.338, -17.51], [-11.893, 5.302, -17.132], [-1.572, 5.45, -17.614], [-4.968, 5.356, -17.275], [-8.362, 5.219, -16.965], [-15.5, 5.606, -17.06], [-1.36, 1.738, -15.163], [-12.19, 1.794, -14.879], [-8.497, 1.665, -14.716], [-4.765, 1.568, -14.836], [-15.545, 2.354, -14.962], [-17.404, 4.942, -14.426], [-13.665, 4.836, -14.214], [-10.256, 4.548, -13.984], [-3.159, 4.408, -14.013], [-6.637, 4.547, -13.85], [-8.652, 6.07, -11.987], [-6.508, 1.63, -12.001], [-10.784, 1.628, -11.994], [-2.191, 1.642, -12.038], [0.009, 0.061, -12.01], [-4.322, 0.034, -11.911], [-15.162, 1.635, -11.988], [-12.993, 0.106, -11.845], [-0.013, 4.632, -9.823], [-8.659, 4.611, -9.749], [-4.336, 4.598, -9.76], [-2.162, 3.064, -9.791], [-12.998, 4.603, -9.754], [-10.822, 3.076, -9.75], [-15.192, 3.095, -9.777], [-6.504, 3.068, -9.74], [0.002, 6.123, -7.616], [-4.322, 6.134, -7.59], [-8.669, 6.139, -7.58], [-13.013, 6.14, -7.588], [-2.159, 1.541, -7.602], [-15.181, 1.546, -7.603], [-10.839, 1.534, -7.585], [-6.496, 1.527, -7.581], [-13.008, 4.599, -5.42], [-8.672, 4.599, -5.42], [-4.336, 4.599, -5.42], [0.0, 4.599, -5.42], [-10.84, 3.066, -5.42], [-6.504, 3.066, -5.42], [-2.168, 3.066, -5.42], [-15.176, 3.066, -5.42], [-10.84, 1.533, -3.252], [-6.504, 1.533, -3.252], [-2.168, 1.533, -3.252], [-15.176, 1.533, -3.252], [-8.672, 0.0, -3.252], [-4.336, 0.0, -3.252], [0.0, 0.0, -3.252], [-13.008, 0.0, -3.252], [-8.672, 4.599, -1.084], [-4.336, 4.599, -1.084], [0.0, 4.599, -1.084], [-13.008, 4.599, -1.084], [-6.504, 3.066, -1.084], [-2.168, 3.066, -1.084], [-15.176, 3.066, -1.084], [-10.84, 3.066, -1.084], [-6.504, 1.533, 1.084], [-2.168, 1.533, 1.084], [-15.176, 1.533, 1.084], [-10.84, 1.533, 1.084], [-4.336, 0.0, 1.084], [0.0, 0.0, 1.084], [-13.008, 0.0, 1.084], [-8.672, 0.0, 1.084], [-4.336, 4.599, 3.252], [0.0, 4.599, 3.252], [-13.008, 4.599, 3.252], [-8.672, 4.599, 3.252], [-2.168, 3.066, 3.252], [-15.176, 3.066, 3.252], [-10.84, 3.066, 3.252], [-6.504, 3.066, 3.252], [-2.168, 1.533, 5.42], [-15.176, 1.533, 5.42], [-10.84, 1.533, 5.42], [-6.504, 1.533, 5.42], [0.0, 0.0, 5.42], [-13.008, 0.0, 5.42], [-8.672, 0.0, 5.42], [-4.336, 0.0, 5.42], [-15.181, 3.091, 7.562], [-0.011, 4.61, 7.602], [-13.0, 4.605, 7.599], [-6.507, 3.074, 7.586], [-4.334, 4.6, 7.593], [-8.683, 4.599, 7.591], [-2.168, 3.055, 7.602], [-10.844, 3.054, 7.604], [-15.178, 1.517, 9.694], [-12.991, 0.004, 9.782], [-0.016, 6.116, 9.808], [-6.524, 1.524, 9.746], [-8.699, 6.133, 9.764], [-4.346, 6.126, 9.775], [-2.177, 1.539, 9.784], [-10.846, 1.566, 9.814], [-15.148, 3.198, 11.728], [-2.149, 3.122, 11.93], [-6.506, 3.084, 11.897], [-17.316, 4.677, 12.05], [-12.998, 4.733, 12.063], [-4.36, 4.683, 12.013], [-8.683, 4.701, 12.031], [-10.857, 3.045, 12.069], [-14.955, 1.151, 13.661], [-8.62, 1.446, 13.831], [-5.276, 1.179, 13.872], [-2.27, 1.776, 14.272], [-11.907, 1.643, 14.47], [-0.09, 5.756, 15.016], [-6.783, 4.454, 14.833], [-10.482, 4.762, 14.907], [-14.047, 4.466, 15.161], [-3.256, 4.679, 15.131], [-16.987, 2.766, 15.773], [-6.547, 1.35, 17.112], [-13.535, 1.059, 17.446], [-3.03, 1.395, 17.498], [-9.988, 1.327, 17.302], [-8.473, 4.42, 17.668], [-16.86, 0.938, 18.457], [-11.931, 4.166, 17.854], [-1.458, 4.375, 18.14], [-4.997, 4.438, 17.884], [-15.277, 4.041, 18.417], [-5.11, 2.254, 20.367], [-3.335, 5.329, 20.68], [-8.529, 2.343, 20.266], [-6.873, 5.478, 20.388], [-11.965, 2.316, 20.594], [-10.29, 5.498, 20.412], [-15.31, 2.214, 21.169], [-13.655, 5.426, 20.916], [-1.606, 2.208, 20.756], [-17.192, 5.104, 21.13], [-5.377, 4.358, 23.239], [-3.637, 1.269, 23.256], [-8.799, 4.13, 23.163], [-7.121, 1.137, 23.173], [-12.188, 4.0, 23.639], [-10.541, 0.897, 23.428], [-15.678, 4.239, 23.97], [-13.899, 0.899, 23.875], [-1.964, 4.449, 23.727], [-17.436, 1.201, 23.562]]}, "structure_relaxed_in_r2scan": {"lattice_angstrom": [[0.0, 6.132, 0.0], [-17.344, 0.0, 0.0], [-5.719, 0.007, 43.783]], "species": ["Tl", "Tl", "Tl", "Tl", "Tl", "Tl", "Tl", "Tl", "Tl", "Tl", "Tl", "Tl", "Tl", "Tl", "Tl", "Sb", "Tl", "Tl", "Tl", "Tl", "Ga", "Sb", "Sb", "Sb", "Ga", "Ga", "Sb", "Ga", "Sb", "Sb", "Sb", "Ga", "Sb", "Ga", "Ga", "Ga", "Ga", "Ga", "Ga", "Ga", "Sb", "Sb", "Sb", "Sb", "Sb", "Sb", "Sb", "Sb", "Ga", "Ga", "Ga", "Ga", "Sb", "Sb", "Sb", "Sb", "Ga", "Ga", "Ga", "Ga", "Sb", "Sb", "Sb", "Sb", "Ga", "Ga", "Ga", "Ga", "Sb", "Sb", "Sb", "Sb", "Ga", "Ga", "Ga", "Ga", "Sb", "Sb", "Sb", "Sb", "Ga", "Ga", "Ga", "Ga", "Sb", "Sb", "Sb", "Sb", "Ga", "Ga", "Ga", "Ga", "Ga", "Sb", "Sb", "Ga", "Sb", "Sb", "Ga", "Ga", "Sb", "Ga", "Ga", "Sb", "Ga", "Ga", "Sb", "Sb", "Ga", "Ga", "Ga", "Sb", "Sb", "Sb", "Sb", "Ga", "Tl", "Tl", "Tl", "Sb", "Tl", "Tl", "Tl", "Tl", "Tl", "Tl", "Tl", "Tl", "Tl", "Tl", "Tl", "Tl", "Tl", "Tl", "Tl", "Tl", "Tl", "Tl", "Tl", "Tl", "Tl", "Tl", "Tl", "Tl", "Tl", "Tl", "Tl", "Tl", "Tl", "Tl", "Tl", "Tl", "Tl", "Tl", "Tl", "Tl", "Tl"], "cartesian_positions_angstrom": [[-17.137, 2.634, -18.063], [-13.79, 2.382, -17.691], [-3.227, 2.67, -18.028], [-10.216, 2.011, -17.399], [-6.709, 2.456, -17.7], [-11.91, 5.174, -17.299], [-1.418, 5.63, -18.242], [-4.957, 5.537, -17.763], [-8.342, 5.163, -16.78], [-15.501, 5.563, -16.998], [-1.595, 1.364, -15.297], [-12.37, 1.476, -14.828], [-8.484, 1.74, -14.647], [-4.97, 1.463, -14.989], [-15.869, 2.128, -14.912], [-17.376, 4.899, -14.418], [-13.835, 4.435, -14.037], [-10.394, 4.531, -13.774], [-3.112, 4.129, -14.002], [-6.548, 4.557, -13.677], [-8.597, 6.138, -11.969], [-6.453, 1.71, -12.005], [-10.752, 1.693, -12.018], [-2.149, 1.63, -12.054], [0.053, 0.038, -12.015], [-4.3, 0.016, -11.973], [-15.11, 1.633, -11.966], [-12.946, 0.064, -11.893], [0.002, 4.618, -9.822], [-8.64, 4.638, -9.741], [-4.3, 4.627, -9.761], [-2.156, 3.047, -9.793], [-12.983, 4.615, -9.743], [-10.804, 3.096, -9.725], [-15.168, 3.096, -9.754], [-6.469, 3.105, -9.708], [0.004, 6.115, -7.618], [-4.307, 6.143, -7.58], [-8.658, 6.149, -7.567], [-13.007, 6.15, -7.577], [-2.148, 1.545, -7.599], [-15.177, 1.542, -7.598], [-10.828, 1.535, -7.584], [-6.483, 1.53, -7.58], [-13.008, 4.599, -5.42], [-8.672, 4.599, -5.42], [-4.336, 4.599, -5.42], [0.0, 4.599, -5.42], [-10.84, 3.066, -5.42], [-6.504, 3.066, -5.42], [-2.168, 3.066, -5.42], [-15.176, 3.066, -5.42], [-10.84, 1.533, -3.252], [-6.504, 1.533, -3.252], [-2.168, 1.533, -3.252], [-15.176, 1.533, -3.252], [-8.672, 0.0, -3.252], [-4.336, 0.0, -3.252], [0.0, 0.0, -3.252], [-13.008, 0.0, -3.252], [-8.672, 4.599, -1.084], [-4.336, 4.599, -1.084], [0.0, 4.599, -1.084], [-13.008, 4.599, -1.084], [-6.504, 3.066, -1.084], [-2.168, 3.066, -1.084], [-15.176, 3.066, -1.084], [-10.84, 3.066, -1.084], [-6.504, 1.533, 1.084], [-2.168, 1.533, 1.084], [-15.176, 1.533, 1.084], [-10.84, 1.533, 1.084], [-4.336, 0.0, 1.084], [0.0, 0.0, 1.084], [-13.008, 0.0, 1.084], [-8.672, 0.0, 1.084], [-4.336, 4.599, 3.252], [0.0, 4.599, 3.252], [-13.008, 4.599, 3.252], [-8.672, 4.599, 3.252], [-2.168, 3.066, 3.252], [-15.176, 3.066, 3.252], [-10.84, 3.066, 3.252], [-6.504, 3.066, 3.252], [-2.168, 1.533, 5.42], [-15.176, 1.533, 5.42], [-10.84, 1.533, 5.42], [-6.504, 1.533, 5.42], [0.0, 0.0, 5.42], [-13.008, 0.0, 5.42], [-8.672, 0.0, 5.42], [-4.336, 0.0, 5.42], [-15.169, 3.103, 7.555], [-0.001, 4.617, 7.604], [-12.991, 4.616, 7.604], [-6.502, 3.087, 7.577], [-4.327, 4.605, 7.592], [-8.678, 4.61, 7.6], [-2.16, 3.06, 7.603], [-10.838, 3.068, 7.59], [-15.147, 1.562, 9.704], [-12.983, 0.02, 9.78], [0.022, 6.159, 9.778], [-6.503, 1.555, 9.745], [-8.684, 6.168, 9.756], [-4.341, 6.134, 9.764], [-2.166, 1.547, 9.789], [-10.841, 1.603, 9.807], [-15.1, 3.164, 11.829], [-2.146, 3.126, 11.943], [-6.494, 3.082, 11.938], [-17.292, 4.664, 11.985], [-12.97, 4.803, 12.106], [-4.352, 4.703, 12.006], [-8.655, 4.765, 12.058], [-10.829, 3.085, 12.078], [-15.148, 1.003, 13.643], [-8.61, 1.468, 13.714], [-5.275, 1.112, 13.956], [-2.273, 1.778, 14.287], [-12.011, 1.413, 14.255], [-0.231, 5.471, 14.935], [-6.814, 4.509, 14.852], [-10.444, 4.675, 14.936], [-14.094, 4.292, 15.189], [-3.3, 4.607, 15.143], [-16.97, 2.422, 15.965], [-6.479, 1.308, 17.347], [-13.564, 0.843, 17.508], [-2.911, 1.297, 17.496], [-9.949, 1.118, 17.203], [-8.343, 4.312, 17.651], [-16.933, 0.844, 18.746], [-11.824, 3.835, 17.771], [-1.344, 4.274, 18.142], [-4.847, 4.284, 18.022], [-15.277, 3.92, 18.486], [-5.058, 2.296, 20.494], [-3.186, 5.575, 20.622], [-8.584, 2.357, 20.088], [-6.81, 5.584, 20.264], [-12.044, 2.404, 20.556], [-10.282, 5.606, 20.109], [-15.395, 2.301, 21.331], [-13.63, 5.589, 20.811], [-1.598, 2.38, 20.897], [-17.08, 5.145, 21.284], [-5.42, 4.277, 22.955], [-3.791, 1.031, 23.412], [-8.87, 4.273, 22.821], [-7.259, 1.314, 22.946], [-12.228, 4.073, 23.351], [-10.67, 1.035, 23.166], [-15.624, 4.096, 24.028], [-14.065, 0.753, 23.914], [-2.016, 4.263, 23.53], [-17.584, 1.077, 23.66]]}}, {"contact_face": "(10-10)", "contact_strains_percent": [6.2, -4.7], "area_angstrom2": 79.8, "formula": "Ga34Sb36Tl30", "electron_barrier_eV": 0.5, "hole_barrier_eV": 0.03, "interface_energy_J_per_m2": 0.48, "k_mesh": [4, 4, 1], "largest_force_eV_per_angstrom": 0.058, "relaxation_settled": true, "thickest_mixed_layer_angstrom": 0.0, "contact_atoms": 30, "contact_atoms_over_3.6_angstrom_from_the_semiconductors": 18, "structure_from_the_learned_potential": {"lattice_angstrom": [[4.336, 6.132, 0.0], [-8.672, 6.132, 0.0], [0.39, -3.283, 37.442]], "species": ["Tl", "Tl", "Tl", "Tl", "Tl", "Tl", "Tl", "Tl", "Tl", "Tl", "Tl", "Sb", "Sb", "Sb", "Ga", "Ga", "Sb", "Ga", "Ga", "Ga", "Sb", "Sb", "Ga", "Sb", "Sb", "Sb", "Ga", "Ga", "Sb", "Sb", "Sb", "Ga", "Ga", "Ga", "Sb", "Sb", "Sb", "Ga", "Ga", "Ga", "Sb", "Sb", "Sb", "Ga", "Ga", "Ga", "Sb", "Sb", "Sb", "Ga", "Ga", "Ga", "Sb", "Sb", "Sb", "Ga", "Ga", "Ga", "Sb", "Sb", "Sb", "Ga", "Ga", "Ga", "Ga", "Ga", "Sb", "Sb", "Sb", "Ga", "Sb", "Sb", "Ga", "Ga", "Ga", "Sb", "Ga", "Ga", "Sb", "Sb", "Sb", "Tl", "Tl", "Tl", "Tl", "Tl", "Tl", "Tl", "Tl", "Tl", "Tl", "Tl", "Tl", "Tl", "Tl", "Tl", "Tl", "Tl", "Tl", "Tl"], "cartesian_positions_angstrom": [[-2.951, 9.414, -16.197], [-1.347, 3.066, -16.373], [1.287, 6.286, -15.516], [-5.378, 5.926, -16.356], [-6.352, 9.157, -15.815], [0.286, 0.544, -14.928], [-2.166, 6.27, -15.391], [-0.002, 9.258, -14.244], [-0.058, 3.89, -13.436], [-4.253, 9.892, -13.352], [-4.404, 5.925, -12.652], [-6.617, 7.98, -12.139], [-2.158, 1.651, -12.09], [-2.075, 7.87, -12.15], [0.003, 6.25, -11.793], [0.007, 0.144, -11.798], [-4.333, 4.678, -9.862], [2.165, 3.097, -9.776], [-2.23, 3.079, -9.79], [-2.08, 9.19, -9.801], [-4.29, 10.728, -9.724], [-0.025, 4.615, -9.686], [-4.328, 6.1, -7.628], [-6.485, 7.674, -7.608], [-2.167, 1.549, -7.603], [-2.182, 7.68, -7.604], [0.008, 0.027, -7.568], [-0.011, 6.174, -7.546], [-4.336, 4.599, -5.42], [-4.336, 10.731, -5.42], [0.0, 4.599, -5.42], [-2.168, 9.198, -5.42], [-6.504, 9.198, -5.42], [-2.168, 3.066, -5.42], [-2.168, 7.665, -3.252], [-6.504, 7.665, -3.252], [-2.168, 1.533, -3.252], [-4.336, 6.132, -3.252], [-4.336, 12.264, -3.252], [0.0, 6.132, -3.252], [-4.336, 4.599, -1.084], [-4.336, 10.731, -1.084], [0.0, 4.599, -1.084], [-2.168, 9.198, -1.084], [-6.504, 9.198, -1.084], [-2.168, 3.066, -1.084], [-2.168, 7.665, 1.084], [-6.504, 7.665, 1.084], [-2.168, 1.533, 1.084], [-4.336, 6.132, 1.084], [4.336, 6.132, 1.084], [0.0, 6.132, 1.084], [-4.336, 4.599, 3.252], [-4.336, 10.731, 3.252], [0.0, 4.599, 3.252], [-2.168, 9.198, 3.252], [-6.504, 9.198, 3.252], [-2.168, 3.066, 3.252], [-2.168, 7.665, 5.42], [-6.504, 7.665, 5.42], [-2.168, 1.533, 5.42], [-4.336, 6.132, 5.42], [4.336, 6.132, 5.42], [0.0, 6.132, 5.42], [-2.176, 3.11, 7.539], [-6.498, 9.207, 7.589], [-4.364, 4.605, 7.596], [0.003, 4.612, 7.598], [-4.327, 10.743, 7.615], [-2.179, 9.178, 7.605], [2.154, 7.673, 9.667], [-6.489, 7.671, 9.781], [-4.3, 6.108, 9.797], [-0.007, -0.001, 9.809], [-0.047, 6.148, 9.776], [-2.19, 7.697, 9.8], [2.143, 3.217, 11.879], [-2.095, 3.214, 11.716], [-4.249, 4.701, 12.092], [-0.003, 4.802, 12.102], [-4.456, 11.032, 12.19], [-2.229, 8.916, 12.535], [-6.322, 6.694, 13.463], [2.427, 7.162, 13.482], [-2.271, 6.17, 14.258], [-4.52, 3.598, 15.441], [1.759, 3.524, 14.903], [-8.645, 6.572, 16.006], [-3.536, 9.443, 15.589], [-1.218, 3.632, 16.433], [0.713, 6.495, 16.058], [-5.262, 6.753, 16.573], [-1.772, 7.485, 17.89], [2.729, 4.482, 18.008], [-3.637, 4.678, 18.6], [0.782, 1.736, 18.876], [-4.568, 8.119, 19.529], [-0.097, 4.952, 19.547], [-6.941, 4.631, 18.701], [-2.579, 1.648, 18.858]]}, "structure_relaxed_in_r2scan": {"lattice_angstrom": [[4.336, 6.132, 0.0], [-8.672, 6.132, 0.0], [0.423, -3.323, 37.477]], "species": ["Tl", "Tl", "Tl", "Tl", "Tl", "Tl", "Tl", "Tl", "Tl", "Tl", "Tl", "Sb", "Sb", "Sb", "Ga", "Ga", "Sb", "Ga", "Ga", "Ga", "Sb", "Sb", "Ga", "Sb", "Sb", "Sb", "Ga", "Ga", "Sb", "Sb", "Sb", "Ga", "Ga", "Ga", "Sb", "Sb", "Sb", "Ga", "Ga", "Ga", "Sb", "Sb", "Sb", "Ga", "Ga", "Ga", "Sb", "Sb", "Sb", "Ga", "Ga", "Ga", "Sb", "Sb", "Sb", "Ga", "Ga", "Ga", "Sb", "Sb", "Sb", "Ga", "Ga", "Ga", "Ga", "Ga", "Sb", "Sb", "Sb", "Ga", "Sb", "Sb", "Ga", "Ga", "Ga", "Sb", "Ga", "Ga", "Sb", "Sb", "Sb", "Tl", "Tl", "Tl", "Tl", "Tl", "Tl", "Tl", "Tl", "Tl", "Tl", "Tl", "Tl", "Tl", "Tl", "Tl", "Tl", "Tl", "Tl", "Tl"], "cartesian_positions_angstrom": [[-3.028, 9.414, -16.325], [-1.29, 3.157, -16.315], [1.165, 6.277, -15.752], [-5.405, 5.99, -16.285], [-6.359, 9.14, -15.68], [0.118, 0.46, -15.028], [-2.3, 6.313, -15.262], [-0.055, 9.261, -14.355], [-0.11, 3.961, -13.485], [-4.103, 9.89, -13.332], [-4.422, 5.927, -12.603], [-6.665, 8.01, -12.201], [-2.148, 1.652, -12.092], [-2.019, 7.848, -12.134], [0.05, 6.239, -11.738], [0.008, 0.209, -11.678], [-4.313, 4.675, -9.824], [2.178, 3.072, -9.798], [-2.204, 3.078, -9.781], [-2.055, 9.172, -9.788], [-4.272, 10.699, -9.705], [0.0, 4.599, -9.656], [-4.322, 6.105, -7.605], [-6.477, 7.672, -7.613], [-2.162, 1.545, -7.608], [-2.178, 7.676, -7.593], [0.014, 0.028, -7.563], [-0.006, 6.173, -7.535], [-4.336, 4.599, -5.42], [-4.336, 10.731, -5.42], [0.0, 4.599, -5.42], [-2.168, 9.198, -5.42], [-6.504, 9.198, -5.42], [-2.168, 3.066, -5.42], [-2.168, 7.665, -3.252], [-6.504, 7.665, -3.252], [-2.168, 1.533, -3.252], [-4.336, 6.132, -3.252], [-4.336, 12.264, -3.252], [0.0, 6.132, -3.252], [-4.336, 4.599, -1.084], [-4.336, 10.731, -1.084], [0.0, 4.599, -1.084], [-2.168, 9.198, -1.084], [-6.504, 9.198, -1.084], [-2.168, 3.066, -1.084], [-2.168, 7.665, 1.084], [-6.504, 7.665, 1.084], [-2.168, 1.533, 1.084], [-4.336, 6.132, 1.084], [4.336, 6.132, 1.084], [0.0, 6.132, 1.084], [-4.336, 4.599, 3.252], [-4.336, 10.731, 3.252], [0.0, 4.599, 3.252], [-2.168, 9.198, 3.252], [-6.504, 9.198, 3.252], [-2.168, 3.066, 3.252], [-2.168, 7.665, 5.42], [-6.504, 7.665, 5.42], [-2.168, 1.533, 5.42], [-4.336, 6.132, 5.42], [4.336, 6.132, 5.42], [0.0, 6.132, 5.42], [-2.182, 3.12, 7.529], [-6.489, 9.223, 7.571], [-4.358, 4.617, 7.599], [0.007, 4.612, 7.606], [-4.316, 10.75, 7.613], [-2.167, 9.183, 7.596], [2.166, 7.654, 9.638], [-6.478, 7.704, 9.75], [-4.288, 6.158, 9.77], [0.023, 0.002, 9.812], [-0.044, 6.144, 9.781], [-2.166, 7.73, 9.807], [2.19, 3.245, 11.853], [-2.116, 3.282, 11.622], [-4.233, 4.785, 12.095], [0.018, 4.775, 12.14], [-4.444, 11.082, 12.205], [-2.228, 8.956, 12.568], [-6.244, 6.824, 13.487], [2.282, 7.172, 13.397], [-2.267, 6.21, 14.321], [-4.533, 3.583, 15.292], [1.84, 3.567, 15.112], [-8.715, 6.524, 15.818], [-3.5, 9.391, 15.907], [-1.3, 3.461, 16.227], [0.775, 6.493, 16.172], [-5.4, 6.629, 16.578], [-1.67, 7.487, 18.028], [2.796, 4.626, 18.223], [-3.644, 4.598, 18.465], [0.735, 1.656, 18.729], [-4.656, 8.03, 19.436], [-0.245, 4.744, 19.37], [-6.941, 4.556, 18.906], [-2.557, 1.67, 19.024]]}}], "notes_on_the_results": {"notes": ["the calculated gap is 0.2 to 0.4 eV narrower than the measured one"]}, "run_times": ["structure search with the learned potential PET-MAD, 3 runs (100 to 162 atoms): 603 to 844 s each on 16 vCPUs (AMD EPYC).", "r²SCAN relaxation in our DFT code, 2 runs (157 to 162 atoms): 326 to 418 s each on 60 vCPUs (AMD EPYC, Intel Xeon).", "r²SCAN single point in our DFT code (162 atoms): 1,354 s on 60 vCPUs (Intel Xeon).", "r²SCAN single point in our DFT code (157 atoms): 170 s on 60 vCPUs (Intel Xeon).", "r²SCAN relaxation in our DFT code (100 atoms): 179 s on 16 vCPUs (AMD EPYC).", "r²SCAN single point in our DFT code (100 atoms): 209 s on 16 vCPUs (Intel Xeon)."]}